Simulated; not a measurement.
{"formula": "Ag3PO4", "space_group": "P-43n", "property": "formation and cohesive energy", "units": {"formation energy": "eV per atom", "cohesive energy": "eV per atom"}, "notes": ["The measured volume is a single paper's, mostly at room temperature, and other papers' can differ from it by 1 or 2%.", "These energies are for 0 K, without zero-point motion, and without spin–orbit coupling unless their method names it.", "The starting structure is a measured one from the Crystallography Open Database, with 16 atoms in the primitive cell.", "A method without structure_from relaxed the crystal itself. Its time sums all of its runs on this crystal, with any search of magnetic orders. A method with structure_from starts from that ground state, whose runs its time leaves out, and so does one with relaxed_again_from, which then relaxes the crystal by its own method. Runs on elements and free atoms, which many crystals share, are mostly left out too. Machines differ, so like runs' times can differ severalfold. K-points are counted before symmetry."], "calculated": {"the local density approximation": [{"method": "LDA", "program": "our DFT code", "notes": ["Its PAW files were made for PBE, and in tests two programs' LDA formation energies typically differed by 0.01 eV per atom, and by 0.02 in oxides."], "values": {"formation energy": -1.218}, "vCPU_hours": 0.16, "longest_run": "Our DFT code, LDA single point with band energies (16 atoms, 108 k-points, bands at 51 k-points): 23 s on 4 vCPUs (Intel Xeon)"}], "GGAs": [{"method": "BLYP", "program": "our DFT code", "values": {"formation energy": -1.11}, "vCPU_hours": 0.15, "longest_run": "Our DFT code, BLYP single point with band energies (16 atoms, 5×5×5 k-mesh, bands at 36 k-points): 23 s on 4 vCPUs (Intel Xeon)"}, {"method": "PBE", "program": "VASP 6.6.1", "values": {"formation energy": -1.045}}, {"method": "PBE", "program": "our DFT code", "values": {"formation energy": -1.041}, "vCPU_hours": 0.15, "longest_run": "Our DFT code, PBE single point with band energies (16 atoms, 5×5×5 k-mesh, bands at 36 k-points): 21 s on 4 vCPUs (Intel Xeon)"}, {"method": "PBEsol", "program": "our DFT code", "values": {"formation energy": -1.052}, "vCPU_hours": 0.38, "longest_run": "Our DFT code, PBEsol single point (32 atoms, 54 k-points, spin-polarised, light settings): 38 s on 4 vCPUs (Intel Xeon)"}, {"method": "PBEsol", "program": "VASP 6.6.1", "values": {"formation energy": -1.059}}, {"method": "revPBE", "program": "our DFT code", "values": {"formation energy": -0.953}, "vCPU_hours": 0.15, "longest_run": "Our DFT code, revPBE relaxation (16 atoms, 5×5×5 k-mesh, 5 steps): 20 s on 4 vCPUs (Intel Xeon)"}, {"method": "RPBE", "program": "our DFT code", "values": {"formation energy": -0.959}, "vCPU_hours": 0.13, "longest_run": "Our DFT code, RPBE relaxation (16 atoms, 5×5×5 k-mesh, 5 steps): 21 s on 4 vCPUs (Intel Xeon)"}], "GGAs with dispersion forces": [{"method": "BEEF-vdW", "program": "VASP 6.6.1", "values": {"formation energy": -1.103}}, {"method": "optB86b-vdW", "program": "VASP 6.6.1", "values": {"formation energy": -1.123}}, {"method": "optB88-vdW", "program": "VASP 6.6.1", "values": {"formation energy": -1.179}}, {"method": "PBE+D3", "program": "our DFT code", "values": {"formation energy": -1.041}, "vCPU_hours": 0.14, "longest_run": "Our DFT code, PBE+D3 single point with band energies (16 atoms, 5×5×5 k-mesh, bands at 36 k-points): 20 s on 4 vCPUs (Intel Xeon)"}, {"method": "rev-vdW-DF2", "program": "VASP 6.6.1", "values": {"formation energy": -1.119}}, {"method": "revPBE+D3", "program": "our DFT code", "values": {"formation energy": -0.959}, "vCPU_hours": 0.15, "longest_run": "Our DFT code, revPBE+D3 single point with band energies (16 atoms, 5×5×5 k-mesh, bands at 36 k-points): 21 s on 4 vCPUs (Intel Xeon)"}, {"method": "rVV10", "program": "VASP 6.6.1", "values": {"formation energy": -1.151}}, {"method": "vdW-DF-cx", "program": "VASP 6.6.1", "values": {"formation energy": -1.071}}, {"method": "vdW-DF2", "program": "VASP 6.6.1", "values": {"formation energy": -1.233}}, {"method": "vdW-DF3-opt2", "program": "VASP 6.6.1", "values": {"formation energy": -1.14}}], "meta-GGAs": [{"method": "LAK", "program": "VASP 6.6.1", "values": {"formation energy": -1.386}}, {"method": "MS2", "program": "VASP 6.6.1", "values": {"formation energy": -1.03}}, {"method": "revTPSS", "program": "VASP 6.6.1", "notes": ["In our tests this functional took one or more elements, which it isn't run on, to energies that seem too low by over 0.1 eV per atom. A compound could do the same."], "values": {"formation energy": -0.981}}, {"method": "r²SCAN", "program": "our DFT code", "values": {"formation energy": -1.222, "cohesive energy": 4.14}, "vCPU_hours": 0.14, "longest_run": "Our DFT code, r²SCAN single point (16 atoms, 256 k-points): 43 s on 4 vCPUs (AMD EPYC 7R43)"}, {"method": "r²SCAN", "program": "VASP 6.6.1", "values": {"formation energy": -1.226, "cohesive energy": 4.13}}, {"method": "r²SCAN", "program": "ABINIT 10.8.3", "notes": ["With this program's PAW files, the formation energies of some oxides, nitrides and fluorides lay 0.04 to 0.07 eV per atom from another program's in tests."], "values": {"formation energy": -1.193}}, {"method": "r²SCAN+D3", "program": "our DFT code", "values": {"formation energy": -1.225}, "vCPU_hours": 0.18, "longest_run": "Our DFT code, r²SCAN+D3 single point with band energies (16 atoms, 108 k-points, bands at 51 k-points): 30 s on 4 vCPUs (Intel Xeon)"}, {"method": "r²SCAN+D4", "program": "our DFT code", "values": {"formation energy": -1.247}, "vCPU_hours": 0.2, "longest_run": "Our DFT code, r²SCAN+D4 single point with band energies (16 atoms, 108 k-points, bands at 51 k-points): 30 s on 4 vCPUs (Intel Xeon)"}, {"method": "r²SCAN+rVV10", "program": "our DFT code", "values": {"formation energy": -1.243, "cohesive energy": 4.3}, "vCPU_hours": 0.24, "longest_run": "Our DFT code, r²SCAN+rVV10 single point with band energies (16 atoms, 108 k-points, bands at 20 k-points): 28 s on 4 vCPUs (Intel Xeon)"}, {"method": "SCAN", "program": "VASP 6.6.1", "values": {"formation energy": -1.222}}], "hybrid functionals": [{"method": "B3LYP", "program": "our DFT code", "values": {"formation energy": -1.236}, "vCPU_hours": 1.7, "longest_run": "Our DFT code, B3LYP single point (16 atoms, 54 k-points, spin-polarised): 77 s on 16 vCPUs (Intel Xeon)"}, {"method": "HSE06", "program": "our DFT code", "values": {"formation energy": -1.155}, "vCPU_hours": 2.0, "longest_run": "Our DFT code, HSE06 single point (16 atoms, 54 k-points, spin-polarised): 1.9 min on 16 vCPUs (Intel Xeon)"}, {"method": "HSE06", "program": "VASP 6.6.1", "values": {"formation energy": -1.157}}, {"method": "HSE06+D3", "program": "our DFT code", "values": {"formation energy": -1.127}, "vCPU_hours": 2.0, "longest_run": "Our DFT code, HSE06+D3 single point (16 atoms, 54 k-points, spin-polarised): 91 s on 16 vCPUs (Intel Xeon)"}, {"method": "HSEsol", "program": "our DFT code", "values": {"formation energy": -1.173}, "vCPU_hours": 2.5, "longest_run": "Our DFT code, HSEsol relaxation (16 atoms, 54 k-points, 5 steps): 2.9 min on 16 vCPUs (Intel Xeon)"}, {"method": "PBE0", "program": "our DFT code", "values": {"formation energy": -1.166}, "vCPU_hours": 2.8, "longest_run": "Our DFT code, PBE0 single point (16 atoms, 54 k-points, spin-polarised): 2.5 min on 16 vCPUs (Intel Xeon)"}, {"method": "r²SCAN0", "program": "our DFT code", "values": {"formation energy": -1.301}, "vCPU_hours": 2.1, "longest_run": "Our DFT code, r²SCAN0 single point (16 atoms, 54 k-points, spin-polarised): 1.8 min on 16 vCPUs (Intel Xeon)"}, {"method": "r²SCANh", "program": "our DFT code", "values": {"formation energy": -1.254}, "vCPU_hours": 1.8, "longest_run": "Our DFT code, r²SCANh single point (16 atoms, 54 k-points, spin-polarised): 78 s on 16 vCPUs (Intel Xeon)"}]}, "without_a_value": [{"methods": ["AM05 in VASP"], "why": "It ran, and gave no value of this that we count. Its report says: Elemental O couldn't be calculated in AM05, so there is no formation energy."}, {"methods": ["r²SCAN-L in VASP"], "why": "Our set-up doesn't run it."}, {"methods": ["OFR2 in VASP"], "why": "Our set-up doesn't run it."}], "notes_on_the_results": {"notes_on_several_methods": [{"methods": ["LDA", "BLYP", "PBE in our DFT code", "PBEsol in our DFT code", "revPBE", "RPBE", "PBE+D3", "revPBE+D3", "MS2", "revTPSS", "r²SCAN in our DFT code", "r²SCAN+D3", "r²SCAN+D4", "r²SCAN+rVV10", "SCAN", "B3LYP", "HSE06 in our DFT code", "HSE06+D3", "HSEsol", "PBE0", "r²SCAN0", "r²SCANh"], "note": "Its formation energy is from fcc Ag (space group Fm-3m), black P (space group Cmce; measured enthalpies usually start from red P or else from white P, which lies higher) and O₂ molecules."}]}}